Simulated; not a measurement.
{"formula": "Ta2IrPd6", "space_group": "C2/m", "property": "Bader charges", "method": {"name": "r²SCAN, with Bader's analysis of the density", "program": "our DFT code", "known_error": "In our tests on over 100 crystals, our DFT code's and VASP's mean charges of an element differed by 0.01 e in the median, and by about 0.3 e at most, in perchlorates, where our DFT code's match a calculation with all the electrons."}, "notes": ["Sites are numbered by element in the order of the structure's list, and are given only where an element's atoms differ by 0.05 e or more.", "A Bader charge is not an oxidation state: in a salt it's usually smaller, and in an alloy it also counts how the atoms share the space.", "Our own script averages the atoms' charges, and gives any maximum of the density on a bond between two like atoms of a non-metal or metalloid to those atoms.", "Electrons between the atoms, as in an electride, count as an atom's unless the density has a maximum there.", "The values leave out spin–orbit coupling."], "structure": {"cell": {"a": 11.979, "b": 3.851, "c": 6.278, "beta": 108.51}, "sites": [["Ta", "4i", 0.4412, 0, 0.686], ["Ir", "2a", 0, 0, 0], ["Pd", "4i", 0.1044, 0, 0.6631], ["Pd", "4i", 0.2199, 0, 0.3376], ["Pd", "4i", 0.3345, 0, 0.9998]], "relaxed_in": "r²SCAN", "starting_structure": "a calculated one from the Alexandria database"}, "values": {"mean_charges_e": {"Ta": 1.58, "Ir": -0.81, "Pd": -0.39}, "charges_of_unlike_sites_e": {"Pd1": -0.5, "Pd2": -0.41, "Pd3": -0.27}, "mean_basin_volumes_Å3": {"Ta": 12.8, "Ir": 17.4, "Pd": 15.7}}, "ground_state": {"method": "r²SCAN", "program": "our DFT code", "energy_above_hull_meV_per_atom": 82, "magnetic_order": "none"}, "run_times": {"this_property": ["Our DFT code, r²SCAN single point with Bader charges (9 atoms, 720 k-points): 19 s on 16 vCPUs (AMD EPYC)."]}}